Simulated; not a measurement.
{"formula": "AlP2O6F", "space_group": "C2/c", "property": "relaxed structure and formation energy", "method": {"name": "r²SCAN", "program": "dft", "known_error": "On oxides and halides in our tests, it missed measured formation enthalpies by 0.07 eV per atom and volumes by 1% on average. Its competing phases and elements may have used any of our builds. Put on one zero, their energies agreed within 0.13 meV per atom in nine of ten, but about one magnetic run in fifty ended in another state."}, "notes": ["The hull is built from a list of measured and predicted phases of these elements, in the same method. Most of those were relaxed by a learned potential and then loosely by DFT, which in a few left the potential's cell as it was.", "A label such as O1 counts that element's sites, in the structure's order.", "The formation energy is relative to fcc Al, black P (measured enthalpies usually start from red P or else from white P, which lies higher), O₂ molecules and F₂ molecules.", "Our list of phases has no other structure of this formula, so none was compared.", "The gap in r²SCAN is typically 20 to 30% too narrow, by our tests."], "structure": {"cell": {"a": 10.874, "b": 11.795, "c": 4.139, "beta": 111.33}, "sites": [["Al", "4e", 0, 0.231, 0.25], ["P", "8f", 0.237, 0.4183, 0.5657], ["O", "8f", 0.1257, 0.1187, 0.366], ["O", "8f", 0.1282, 0.3412, 0.3722], ["O", "8f", 0.2168, 0.4562, 0.9073], ["F", "4e", 0, 0.7678, 0.25]], "relaxed_in": "r²SCAN", "before_relaxation": {"source": "a calculated one from the Alexandria database", "space_group": "C2/c", "cell": {"a": 11.033, "b": 11.991, "c": 4.178, "beta": 111.65}, "sites": [["Al", "4e", 0, 0.2389, 0.25], ["P", "8f", 0.2424, 0.4181, 0.5696], ["O", "8f", 0.1252, 0.1275, 0.3684], ["O", "8f", 0.1268, 0.3489, 0.3749], ["O", "8f", 0.2303, 0.4568, 0.9203], ["F", "4e", 0, 0.7604, 0.25]]}}, "values": {"formation_energy_eV_per_atom": -2.641, "energy_above_hull_meV_per_atom": 89, "cohesive_energy_eV_per_atom": 5.47, "band_gap_eV": 6.54, "gap_is_direct": false, "least_direct_gap_eV": 6.79, "density_g_per_cm3": 2.74, "volume_Å3_per_atom": 12.36, "magnetic_order": "none", "dimensions_of_bonding": 3, "is_polar": false, "nearest_neighbours_Å": {"P–O": 1.48, "Al–O": 1.84, "Al–F": 2.07}, "neighbours": {"Al": "4 O at 1.84 Å and 2 F at 2.07 Å [AlO₄F₂ octahedron, uneven bonds]", "P": "4 O (2 at 1.48, 1 at 1.57 and 1 at 1.60 Å)", "O1": "1 P at 1.48 Å and 1 Al at 1.84 Å (P–O–Al 150°)", "O2": "1 P at 1.48 Å and 1 Al at 1.84 Å (P–O–Al 164°)", "O3": "2 P at 1.57 and 1.60 Å (126° apart)", "F": "2 Al at 2.07 Å (179° apart)"}, "lowest_mixture_of_other_formulas": [{"formula": "AlP3O9", "space_group": "P2_1/c", "share_of_atoms": 0.867, "formation_energy_eV_per_atom": -2.554, "structure_is_from": "the Materials Project"}, {"formula": "AlF3", "space_group": "R-3c", "share_of_atoms": 0.133, "formation_energy_eV_per_atom": -3.87, "structure_is_from": "the Materials Project"}], "energy_above_that_mixture_meV_per_atom": 89}, "notes_on_the_results": {"notes": ["DFT reaches this structure both by itself and after a learned potential has taken the relaxation's first steps. No distortion of lower symmetry was looked for, except any that an order of spins or orbitals brings, so the crystal may be unstable against one.", "Through its 4 O and 2 F, Al shares corners with 2 Al (Al–F–Al 179°) and 4 P. Through its 4 O, P shares corners with 2 Al and 2 P (P–O–P 126°).", "No moments survive from a start with parallel spins.", "The band gap is indirect, from the zone-boundary point k = (0, 1, 0) to Γ. The least direct gap lies at Γ. Here k is in the reciprocal axes of the conventional cell."]}, "run_times": {"relaxation_and_ground_state": ["The learned potential PET-MAD, first guess at the structure, which DFT may not use (20 atoms): 12 s on 4 vCPUs (AMD EPYC).", "r²SCAN single point, 2 runs (20 atoms, 36 k-points, spin-polarised): 14 to 15 s each on 4 vCPUs (AMD EPYC).", "r²SCAN single point (20 atoms, 160 k-points): 8 s on 16 vCPUs (AMD EPYC).", "r²SCAN relaxation (20 atoms, 36 k-points, 6 steps): 8 s on 16 vCPUs (AMD EPYC).", "r²SCAN relaxation (20 atoms, 24 k-points, 6 steps): 15 s on 4 vCPUs (AMD EPYC).", "r²SCAN single point with band energies (20 atoms, 36 k-points, bands at 95 k-points): 9 s on 16 vCPUs (AMD EPYC).", "r²SCAN single point with band energies (20 atoms, 36 k-points, bands at 10 k-points): 9 s on 4 vCPUs (AMD EPYC).", "Together these used 11 vCPU-minutes."]}}